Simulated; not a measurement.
{"subject": "a clean grain boundary", "material": "MgO (rock salt)", "boundary": "Σ9 (114)[1-10] symmetric tilt boundary", "method": "Plane-wave PAW DFT in our DFT code, at 0 K, without vibrations or spin–orbit coupling. The cell is a periodic bicrystal of 116 atoms, with two equivalent boundaries about 16 Å apart. r²SCAN relaxed its atoms (to 0.01 eV/Å, from a shaken start in place of the program's test for saddles) and its third vector, with the other two held at r²SCAN's bulk lattice. The boundary's energy is the bicrystal's excess over the perfect crystal, on the same k-points in the plane. The work of separation is the energy to part one boundary into two faces in 2 times its repeat, so it has no plastic work and no larger reconstruction. The faces are as the cut leaves them, and may keep part of the boundary. r²SCAN relaxed the faces on a coarser mesh, and their energy is on one as fine as the bicrystal's. The values in HSE06 and PBEsol are single points on r²SCAN's structures, scaled evenly to each method's own bulk volume. The bicrystal's mesh has 12 k-points (8 in HSE06), a Gaussian smearing of 0.01 eV is extrapolated to none, and the smooth cutoff's middle is 540 eV in r²SCAN, 510 eV in HSE06 and 510 eV in PBEsol. The search for lower electronic states was on for these energies.", "search": "Potentials only proposed the structures. 623 trials, many with annealing, varied the grains' slide and the boundary's number of atoms, in repeats of up to 2 coincidence cells, at the crystal's own composition. Most ran on the learned potential NEP89, and the learned potential PET-MAD ranked the best. The first two searches, which were independent, ended on the same energy. r²SCAN relaxed 5 candidates, and this is the lowest that ended soundly, or the simplest within 0.003 J/m² plus 0.7% of it. The cut is the weakest that the potential found among 133 flat and wavy ones, with the two weakest compared in r²SCAN.", "lab_check": "Too few measurements could be compared to pass or fail our energies of oxides' boundaries. The mean error of r²SCAN was 0.83 J/m² for 2 loosely measured polycrystals, MgO and Al₂O₃ (45% of their size). Two or three ordered boundaries stood for each.", "our_tests": "These are of samples from all our crystals. Of 62 boundaries searched again, about three times as long and from other seeds, 4 fell by 3 to 5% in energy and no other by over 1%. In 30, grains 1.7 times as thick changed the energy by 1.3% on average (at most 6.5%), and the excess volume by 0.03 Å (10% of its mean). Relaxing 13 again, with no symmetry and the program's own tolerances and test for saddles, left 12 within 0.5%, while one grain of the other transformed. On six, VASP's r²SCAN was within 3% of our DFT code's in the work of separation, and in the energy within 4%, or 0.003 J/m² for a twin of 0.02.", "doubts": ["Its work of separation is an upper bound, as a larger repeat or a further search may find a weaker cut."], "geometry": {"relation": "The upper grain is the lower one turned by 180° about the boundary's normal.", "disorientation_deg": 38.9, "lower_grain's_directions": {"x": "[1-10]", "y": "[22-1]"}, "r²SCAN_lattice_constants_A": [4.204, 4.204, 4.204], "in_series": ["symmetric tilt about [1-10], at 38.9° (the tilt angle, which is 0° on (001))", "the misorientation of the (114) twin, on other planes through [1-10], at 0° (the plane's inclination to (114))"]}, "boundary_energy_J_m2": {"r²SCAN": 2.398, "HSE06": 2.268, "PBEsol": 2.267}, "work_of_separation_J_m2": {"r²SCAN": 1.56, "HSE06": 1.42, "PBEsol": 1.44}, "agreement": "The methods agree on the sign of the boundary's energy, and span 5% of r²SCAN's value. The methods agree on the sign of the work of separation, and span 9% of r²SCAN's value.", "r²SCAN_plain_faces": {"about": "r²SCAN relaxed the perfect crystal's slab, 14 Å thick or more and in its smallest repeat, at the flat cut on this plane that the potential found weakest. Where the grains' planes differ, it's the mean of their two slabs. Those faces may be polar, and then lie far above the reconstructed ones that a real crystal would have. The work to those faces is the work of that cleaving less the boundary's energy.", "work_of_cleaving_the_perfect_crystal_J_m2": 5.36, "work_of_separation_to_those_faces_J_m2": 2.96}, "r²SCAN_form": {"about": "A bond joins unlike atoms within 2.63 Å, so any between like atoms go uncounted. An atom is disturbed if its nearest shells, of twelve or more atoms, lie, as a root mean square, over a tenth of the shortest bond from their places in either grain. A hole's radius is the distance from its middle to the nearest nucleus. Counts are for one boundary.", "excess_volume_A3_per_A2": 1.32, "repeat_in_coincidence_cells": 1, "repeat's_area_A2": 37.5, "the_boundary's_plane_is": "a glide plane", "disturbed_atoms_per_nm2": 53.4, "net_bonds_missing_per_nm2": 26.7, "bonds_cut_in_separation_per_nm2": 14.7, "shortest_distances_A": {"bicrystal": {"Mg–Mg": 2.78, "Mg–O": 1.86, "O–O": 2.82}, "bulk": {"Mg–Mg": 2.97, "Mg–O": 2.1, "O–O": 2.97}}, "roomiest_hole's_radius_A": {"bicrystal": 2.54, "bulk": 1.82}}, "r²SCAN_sites": {"about": "The 11 most disturbed of the boundary's unlike sites, and then the bulk's.", "columns": ["element", "height_over_the_boundary_A", "in_each_repeat", "bonds", "shortest_bond_A", "mean_bond_A", "voronoi_volume_A3", "bader_charge_e"], "rows": [["Mg", 0.93, 2, 4, 1.86, 1.96, 12.6, 1.71], ["O", 0.92, 2, 4, 1.86, 1.96, 13.1, -1.71], ["Mg", 1.99, 2, 5, 2.01, 2.06, 12.7, 1.74], ["O", 1.42, 2, 5, 1.97, 2.05, 10.9, -1.75], ["O", 1.91, 2, 5, 2.02, 2.08, 13.3, -1.73], ["Mg", 1.42, 2, 5, 1.99, 2.06, 10.6, 1.74], ["Mg", 2.43, 2, 5, 2.02, 2.06, 12.2, 1.74], ["O", 2.46, 2, 5, 2.01, 2.04, 11.8, -1.73], ["O", 2.68, 2, 6, 2.03, 2.16, 10.2, -1.75], ["Mg", 2.7, 2, 6, 2.0, 2.13, 9.7, 1.75], ["Mg", 3.39, 2, 6, 2.06, 2.11, 9.4, 1.74], ["Mg", "bulk", null, 6, 2.1, 2.1, 9.3, 1.74], ["O", "bulk", null, 6, 2.1, 2.1, 9.3, -1.74]]}, "band_edges_eV": {"about": "The bicrystal's levels are of its sampled k-points alone, which can miss their extremes by tenths of an eV, and a level within about 0.05 eV of an edge can't be told from it. The grains' edges are the perfect crystal's, aligned by the potentials at the atoms in their middles, and where the grains differ, the edge nearer to midgap is taken, and their offset alone narrows the cell's gap. A level beyond its edge, or a gap wider than the crystal's, comes from that sampling or the thin grains, and means only that no level was found in the gap there.", "r²SCAN": {"gap": 3.33, "the_perfect_crystal's_gap": 5.69, "highest_filled_level_over_the_valence_edge": 0.6, "lowest_empty_level_over_the_conduction_edge": -1.75}, "HSE06": {"gap": 4.34, "the_perfect_crystal's_gap": 6.55, "highest_filled_level_over_the_valence_edge": 0.53, "lowest_empty_level_over_the_conduction_edge": -1.67}, "PBEsol": {"gap": 2.73, "the_perfect_crystal's_gap": 4.62, "highest_filled_level_over_the_valence_edge": 0.54, "lowest_empty_level_over_the_conduction_edge": -1.33}}, "r²SCAN_other_forms": [{"repeat_in_coincidence_cells": 2, "boundary_energy_J_m2": 2.426, "excess_volume_A3_per_A2": 1.36}, {"repeat_in_coincidence_cells": 2, "boundary_energy_J_m2": 2.527, "excess_volume_A3_per_A2": 1.44}], "r²SCAN_structure": {"about": "The relaxed bicrystal, in Cartesian Å. One boundary lies at z = 15.74, and the other at about 0.", "cell": [[2.973, 0.0, 0.0], [0.0, 12.611, 0.0], [0.0, 2.817, 31.385]], "atoms": ["O 2.23 8.28 0.48", "Mg 2.23 2.10 0.49", "O 0.74 3.30 0.98", "Mg 0.74 9.51 0.98", "O 2.23 10.93 1.47", "Mg 2.23 4.67 1.54", "Mg 0.74 12.18 1.99", "O 0.74 5.94 2.01", "O 2.23 1.07 2.24", "Mg 2.23 7.36 2.26", "Mg 0.74 2.50 2.95", "O 0.74 8.78 2.95", "Mg 2.23 10.13 3.44", "O 2.23 3.83 3.46", "O 0.74 11.59 3.94", "Mg 0.74 5.30 3.95", "Mg 2.23 12.95 4.45", "O 2.23 6.66 4.46", "O 0.74 1.73 4.88", "Mg 0.74 8.04 4.89", "Mg 2.23 3.17 5.42", "O 2.23 9.47 5.43", "O 0.74 4.54 5.92", "Mg 0.74 10.85 5.92", "O 2.23 12.27 6.41", "Mg 2.23 5.96 6.41", "Mg 0.74 1.05 6.91", "O 0.74 7.36 6.91", "O 2.23 2.44 7.38", "Mg 2.23 8.75 7.39", "Mg 0.74 3.86 7.90", "O 0.74 10.17 7.91", "O 2.23 5.25 8.39", "Mg 2.23 11.56 8.39", "Mg 0.74 6.65 8.89", "O 0.74 12.96 8.89", "Mg 2.23 1.76 9.38", "O 2.23 8.07 9.38", "O 0.74 3.14 9.87", "Mg 0.74 9.44 9.88", "Mg 2.23 4.57 10.41", "O 2.23 10.88 10.42", "O 0.74 5.95 10.84", "Mg 0.74 12.27 10.85", "Mg 2.23 7.31 11.35", "O 2.23 13.63 11.36", "O 0.74 8.78 11.84", "Mg 0.74 2.49 11.86", "O 2.23 3.83 12.35", "Mg 2.23 10.11 12.35", "Mg 0.74 5.25 13.04", "O 0.74 11.55 13.06", "O 2.23 6.68 13.29", "Mg 2.23 13.04 13.31", "Mg 0.74 7.94 13.76", "O 0.74 1.68 13.83", "Mg 2.23 3.11 14.32", "O 2.23 9.32 14.32", "Mg 0.74 10.51 14.81", "O 0.74 4.33 14.82", "O 0.74 10.64 16.66", "Mg 0.74 4.21 16.67", "Mg 2.23 9.41 17.16", "O 2.23 3.01 17.17", "O 0.74 7.99 17.65", "Mg 0.74 1.64 17.73", "Mg 2.23 6.74 18.18", "O 2.23 12.98 18.20", "O 0.74 5.24 18.42", "Mg 0.74 11.56 18.44", "Mg 2.23 3.81 19.13", "O 2.23 10.14 19.13", "Mg 0.74 8.80 19.62", "O 0.74 2.47 19.65", "O 2.23 7.33 20.12", "Mg 2.23 13.62 20.14", "Mg 0.74 5.97 20.64", "O 0.74 12.26 20.65", "O 2.23 4.58 21.06", "Mg 2.23 10.88 21.07", "Mg 0.74 3.15 21.61", "O 0.74 9.45 21.61", "Mg 2.23 8.07 22.10", "O 2.23 14.38 22.11", "O 0.74 6.66 22.60", "Mg 0.74 12.96 22.60", "Mg 2.23 5.26 23.11", "O 2.23 11.56 23.12", "O 0.74 3.87 23.56", "Mg 0.74 10.17 23.57", "Mg 2.23 2.47 24.08", "O 2.23 8.77 24.09", "O 0.74 13.66 24.57", "Mg 0.74 7.36 24.58", "O 2.23 5.98 25.07", "Mg 2.23 12.28 25.08", "Mg 0.74 4.55 25.61", "O 0.74 10.85 25.62", "O 2.23 3.16 26.03", "Mg 2.23 9.46 26.04", "Mg 0.74 14.42 26.54", "O 0.74 8.10 26.56", "O 2.23 12.95 27.04", "Mg 2.23 6.63 27.06", "O 0.74 5.29 27.55", "Mg 0.74 11.62 27.55", "Mg 2.23 3.87 28.24", "O 2.23 10.18 28.26", "O 0.74 15.06 28.48", "Mg 0.74 8.69 28.51", "Mg 2.23 13.79 28.95", "O 2.23 7.44 29.03", "O 0.74 12.42 29.52", "Mg 0.74 6.01 29.52", "Mg 2.23 11.22 30.01", "O 2.23 4.79 30.02"]}, "run_times": ["search for the boundary's low forms, on the learned potential NEP89 (in LAMMPS) and the learned potential PET-MAD, 2 runs: 629 to 1,008 s each on 16 vCPUs (AMD EPYC, Intel Xeon).", "r²SCAN relaxation of the bulk, in our DFT code (2 atoms): 5 s on 16 vCPUs (AMD EPYC).", "r²SCAN relaxation of one form of the boundary, with single points of it and of the perfect crystal, in our DFT code, 3 runs (116 to 120 atoms): 105 to 557 s each on 16 vCPUs (Intel Xeon).", "r²SCAN relaxation of one form of the boundary, with single points of it and of the perfect crystal, in our DFT code, 2 runs (240 to 248 atoms): 113 to 134 s each on 32 vCPUs (AMD EPYC, Intel Xeon).", "r²SCAN single points of the bicrystal and the perfect crystal, in our DFT code (116 atoms): 157 s on 16 vCPUs (Intel Xeon).", "search for the weakest cut, on the learned potential PET-MAD, 3 runs (116 to 464 atoms): 109 to 626 s each on 16 vCPUs (AMD EPYC, Intel Xeon).", "r²SCAN relaxation and single point of the cleaved cell, in our DFT code, 2 runs (58 to 116 atoms): 811 to 1,551 s each on 16 vCPUs (AMD EPYC, Intel Xeon).", "r²SCAN relaxation and single point of the cleaved cell, in our DFT code, 3 runs (232 to 464 atoms): 19 to 43 s each on one H100.", "HSE06 relaxation of the bulk, in our DFT code (2 atoms): 25 s on 16 vCPUs (AMD EPYC).", "HSE06 single points of the bicrystal and the perfect crystal, in our DFT code (116 atoms): 69 s on one H100.", "HSE06 single point of the cleaved cell, in our DFT code (232 atoms): 83 s on one H100.", "PBEsol relaxation of the bulk, in our DFT code (2 atoms): 5 s on 16 vCPUs (AMD EPYC).", "PBEsol single points of the bicrystal and the perfect crystal, in our DFT code (116 atoms): 106 s on 16 vCPUs (Intel Xeon).", "PBEsol single point of the cleaved cell, in our DFT code (232 atoms): 14 s on one H100.", "r²SCAN single points of the bicrystal and the perfect crystal, in our DFT code, 2 runs (240 to 248 atoms): 26 to 27 s each on one H100.", "search for the perfect crystal's weakest flat cut, on the learned potential PET-MAD (58 atoms): 34 s on 8 vCPUs (AMD EPYC)."]}